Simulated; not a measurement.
{"formula": "Ca3Mg2Ag6", "space_group": "Im-3m", "property": "electric field gradients and quadrupole couplings", "method": {"name": "r²SCAN", "program": "dft", "known_error": "In our tests on 74 crystals, 83 quadrupole couplings of various elements lay typically 10% from the measured ones, and within 25% four times in five, though small ones can be far off."}, "notes": ["The gradients are for atoms at rest. Vzz is the tensor's principal value of largest size. A coupling is the size of eQVzz/h, for the isotope's tabulated quadrupole moment Q (Stone, IAEA, INDC(NDS)-0833, 2021)."], "caution": "Some of these results are doubtful; see the notes after them.", "values": {"sites": {"Ca": {"Vzz_1e21_V_per_m2": 1.46, "asymmetry": 0.0, "isotope": "43Ca", "quadrupole_coupling_size_MHz": 1.45, "highest_NQR_line_MHz": 0.31}, "Mg": {"Vzz_1e21_V_per_m2": 1.67, "asymmetry": 0.0, "Vzz_axis": "along ⟨111⟩", "isotope": "25Mg", "quadrupole_coupling_size_MHz": 8.04, "highest_NQR_line_MHz": 2.41}, "Ag": {"Vzz_1e21_V_per_m2": 7.19, "asymmetry": 0.71}}}, "structure": {"cell": {"a": 10.035}, "sites": [["Ca", "12e", 0.2884, 0, 0], ["Mg", "8c", 0.25, 0.25, 0.25], ["Ag", "24h", 0, 0.3322, 0.3322]], "relaxed_in": "r²SCAN", "starting_structure": "a calculated one from the Alexandria database"}, "ground_state": {"method": "r²SCAN", "program": "dft", "energy_above_hull_meV_per_atom": 37, "magnetic_order": "none"}, "notes_on_the_results": {"notes": ["Among the atoms of Mg, Vzz lies along 4 different directions.", "At Ca and Ag, a coarser mesh of k-points may change the gradient by up to a quarter, or by 0.04 × 10²¹ V/m² where it is small."]}, "run_times": {"this_property": ["r²SCAN single point with electric field gradients (22 atoms, 8×8×8 k-mesh): 23 s on 16 vCPUs (Intel Xeon).", "r²SCAN single point with electric field gradients (22 atoms, 6×6×6 k-mesh): 43 s on 4 vCPUs (Intel Xeon).", "Together these used 9.0 vCPU-minutes."]}}